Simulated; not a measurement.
{"formula": "Ca5Pd2Ga", "space_group": "I4/mcm", "property": "optical response and colour of a metal", "method": {"name": "r²SCAN", "program": "dft", "known_error": "In our tests on 21 metals, its reflectance near 633 nm missed the measured one by 4 percentage points in the median, but by 19 to 28 in copper, TiN and AuAl₂, and in an earlier test by 38 in VN."}, "notes": ["The spectrum is that of independent particles, without local fields or spin–orbit coupling. The free electrons' damping isn't calculated, but taken as 0.1 eV. The transitions between bands are smeared by 0.1 eV, and their lifetimes, which would smooth peaks and dips, are left out.", "A reflectance is a flat surface's at normal incidence, and the colour is that of its mirror reflection in daylight. They and ε are means over polarisations. The film is free-standing and has that mean ε, and the sunlight is AM1.5G. The sphere is far smaller than the wavelength, and a value for a range is a mean over photon energy.", "The lowest plasmon is taken as the first energy at which ε₁ rises through zero with an ε₂ under 2, or under 5 if that zero is sharp. The strongest peak of energy loss can lie far higher. Over 8 eV ε₁ often grazes zero, so the plasmon can be many eV wide, and another zero could have counted. Its energy hasn't been tested against measurement."], "values": {"unscreened_plasma_energy_of_free_electrons_eV": 2.21, "least_unscreened_plasma_energy_over_polarisations_eV": 2.03, "polarisation_of_plasmon_and_onset": "across c", "lowest_plasmon_eV": 9.67, "interband_onset_eV": null, "reflectance_percent": {"450 nm": 59, "550 nm": 58, "633 nm": 64, "650 nm": 64}, "permittivity_at_633_nm": {"ε1": -8.4, "ε2": 12}, "interband_ε2": {"0.5 eV": 68, "0.75 eV": 44, "1 eV": 35, "1.25 eV": 32, "1.5 eV": 23, "2 eV": 11, "3 eV": 4.6, "5 eV": 4.0}, "plasmonic_quality_−ε1/ε2_at_633_nm": 0.7, "colour_CIELAB": {"L*": 81, "a*": 4, "b*": 1, "C*": 4}, "sunlight_absorbed_by_an_opaque_piece_percent": 38, "daylight_through_a_10_nm_film_percent": 38, "width_of_hyperbolic_range_eV": 0.0, "absorption_of_a_small_sphere_in_water_um2_per_um3": {"400 to 700 nm": 34, "700 to 1350 nm": 5.3}, "mean_interband_ε2_from_800_to_2500_nm": 39}, "structure": {"cell": {"a": 7.779, "c": 14.318}, "sites": [["Ca", "4c", 0, 0, 0], ["Ca", "16l", 0.1715, 0.6715, 0.1398], ["Pd", "8h", 0.376, 0.876, 0], ["Ga", "4a", 0, 0, 0.25]], "relaxed_in": "r²SCAN", "starting_structure": "a calculated one from the Alexandria database"}, "ground_state": {"method": "r²SCAN", "program": "dft", "energy_above_hull_meV_per_atom": 0, "magnetic_order": "none"}, "notes_on_the_results": {"notes": ["The free electrons' plasma energy is 2.21 eV (2.3 across c and 2.0 along c). The plasmon is given for light polarised across c, where the crystal conducts best. That polarisation's ε₁ first rises through zero at 0.37 eV, but with an ε₂ of 79 that is too damped to count as a plasmon. The lowest zero that is sharp, or has little loss, is the plasmon at 9.67 eV.", "For light polarised across c, the ε₂ of the transitions between bands is already over 1 at 0.3 eV, the lowest energy that is looked at, so no onset is given. A clear window, in which it stays under 1 just above the plasmon, is looked for only where the plasmon lies under 5 eV.", "At 633 nm, depending on the polarisation, it reflects 63% across c and 65% along c, a contrast of 2 points.", "Between 0.5 and 5 eV, a small sphere of it in water absorbs with its most prominent peak at 3.22 eV, where its cross-section for each volume is 75 μm² per μm³ and ε is −2.6 + 4.3i for the polarisation that absorbs most. The sphere's plasmon needs ε₁ near −3.5 and a small ε₂.", "From 0.53 eV to 0.60 eV, ε₁ is negative for one polarisation and positive for another, and that is the widest of several such stretches. But to count as hyperbolic it has to be larger in size than ε₂ in both, and no such range is 0.05 eV wide. Within that stretch it comes nearest at 0.57 eV, where ε is −3.7 + 62i across c and 4.3 + 73i along c."]}, "run_times": {"this_property": ["r²SCAN single point with independent-particle optics (16 atoms, 147 k-points, 289 bands, k·p interpolation between the k-points): 3.9 min on 4 vCPUs (AMD EPYC)."]}}